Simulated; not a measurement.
{"formula": "CaMg2Ga6", "space_group": "Immm", "property": "plasma frequency and Fermi velocity", "method": {"name": "r²SCAN", "program": "The DFT code and BoltzTraP2 26.3.1", "known_error": "In our tests on 28 metals, its plasma frequencies missed the measured ones by 13% in the median and were mostly too high, most of all in the magnets Fe and FeSn, at 1.7 and 2.6 times the measured."}, "notes": ["BoltzTraP2 interpolated the bands from 485 irreducible k-points. The sums over the Fermi surface are at 300 K, without spin–orbit coupling. The plasma frequency is Drude's, unscreened. All electrons are taken to have one mean free path λ, which isn't calculated. Correlations that make electrons heavier are left out."], "values": {"plasma_frequency_eV": 4.5, "rms_fermi_velocity_1e5_m_per_s": 7.91, "resistivity_times_mean_free_path_1e-16_ohm_m2": 19.9, "lowest_plasma_frequency_eV": 3.1, "highest_plasma_frequency_eV": 5.75, "resistivity_times_mean_free_path_along_best_axis_1e-16_ohm_m2": 12.5, "resistivity_times_mean_free_path_along_worst_axis_1e-16_ohm_m2": 35.7}, "structure": {"cell": {"a": 4.117, "b": 7.174, "c": 12.222}, "sites": [["Ca", "2a", 0, 0, 0], ["Mg", "4j", 0.5, 0, 0.3797], ["Ga", "4h", 0, 0.1756, 0.5], ["Ga", "8l", 0, 0.3111, 0.3096]], "relaxed_in": "r²SCAN", "starting_structure": "a calculated one from the Alexandria database"}, "ground_state": {"method": "r²SCAN", "program": "dft", "energy_above_hull_meV_per_atom": 28, "magnetic_order": "none"}, "notes_on_the_results": {"notes": ["The plasma frequency is 5.75 eV along a, 4.25 along c and 3.10 along b, with a root mean square of 4.50. On their own k-mesh, these sums have 0.25 states per eV and atom at the Fermi level.", "The resistivity times λ is 12.5 × 10⁻¹⁶ Ω m² along a, 23.3 along c and 35.7 along b, with a harmonic mean of 19.9."]}, "run_times": {"this_property": ["r²SCAN single point with band energies (9 atoms, 240 k-points, bands at 77 k-points): 21 s on 4 vCPUs (AMD EPYC).", "r²SCAN single point with band energies, 4 runs (9 atoms, 240 k-points): from 11 s (bands at 192 k-points) to 21 s (bands at 320 k-points) on 16 vCPUs (AMD EPYC), summing to 61 s.", "BoltzTraP2, band interpolation and Boltzmann transport, 3 runs (9 atoms, 6 bands): from 5 s (485 irreducible k-points) to 7 s (192 irreducible k-points) on 4 vCPUs (AMD EPYC), summing to 18 s.", "Together these used 19 vCPU-minutes."]}}